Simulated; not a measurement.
{"formula": "Zn3Rh3O8", "space_group": "R-3m", "property": "plasma frequency and Fermi velocity", "method": {"name": "r²SCAN", "program": "The DFT code and BoltzTraP2 26.3.1", "known_error": "In our tests on 28 metals, its plasma frequencies missed the measured ones by 13% in the median and were mostly too high, most of all in the magnets Fe and FeSn, at 1.7 and 2.6 times the measured."}, "notes": ["BoltzTraP2 interpolated the bands from 512 irreducible k-points. The sums over the Fermi surface are at 300 K, without spin–orbit coupling. The plasma frequency is Drude's, unscreened. All electrons are taken to have one mean free path λ, which isn't calculated. Correlations that make electrons heavier are left out.", "These are the figures of the magnetic order that is given, and can change much with that order.", "The remaining notes are on the crystal's structure and ground state.", "Without a U, r²SCAN can turn an insulating oxide or halide with moments into a metal.", "r²SCAN can give a metal moments that are too large, or that the real one lacks, and can choose the wrong order."], "caution": "Some of these results are doubtful; see the notes after them.", "structure": {"cell": {"a": 6.061, "c": 14.441}, "sites": [["Zn", "3a", 0, 0, 0], ["Zn", "6c", 0, 0, 0.3812], ["Rh", "9d", 0.5, 0, 0.5], ["O", "6c", 0, 0, 0.241], ["O", "18h", 0.1554, 0.8446, 0.0901]], "relaxed_in": "r²SCAN", "starting_structure": "a calculated one from the Alexandria database"}, "values": {"plasma_frequency_eV": 0.58, "rms_fermi_velocity_1e5_m_per_s": 0.95, "resistivity_times_mean_free_path_1e-16_ohm_m2": 148, "lowest_plasma_frequency_eV": 0.14, "highest_plasma_frequency_eV": 0.7, "resistivity_times_mean_free_path_along_best_axis_1e-16_ohm_m2": 101, "resistivity_times_mean_free_path_along_worst_axis_1e-16_ohm_m2": null}, "ground_state": {"method": "r²SCAN", "program": "dft", "energy_above_hull_meV_per_atom": 9, "magnetic_order": "antiferromagnetic", "kind_of_order_is_decided_in_this_method": false}, "notes_on_the_results": {"notes": ["The plasma frequency is 0.70 eV in the ab plane and 0.14 along c, with a root mean square of 0.58. On their own k-mesh, these sums have 0.16 states per eV and atom at the Fermi level.", "The resistivity times λ is 101 × 10⁻¹⁶ Ω m² in the ab plane and 2200 along c, with a harmonic mean of 148. A product of over 999 isn't given as a value, since it is only rough, and the k-mesh's noise can make it far too low.", "A plasma frequency under 0.2 eV may be mostly the k-mesh's noise.", "In this method it has few carriers, whose number rests on a slight overlap of the bands, so these figures are only rough.", "The remaining notes are on the crystal's structure and ground state.", "The magnetic order is undecided, since the lowest states are too close to rank with confidence."]}, "run_times": {"this_property": ["r²SCAN single point with band energies, 8 runs (28 atoms, 338 k-points, spin-polarised): from 30 s (bands at 35 k-points) to 1.8 min (bands at 320 k-points) on 16 vCPUs (AMD EPYC), summing to 9.2 min.", "BoltzTraP2, band interpolation and Boltzmann transport, 4 runs (28 atoms, 16 bands): from 8 s (512 irreducible k-points) to 9 s (213 irreducible k-points) on 4 vCPUs (Intel Xeon), summing to 35 s.", "Together these used 2.5 vCPU-hours."]}}